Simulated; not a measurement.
{"property": "binding energies and charge levels of a defect pair", "host": "β-Ga₂O₃", "formula": "Ga2O3", "space_group": "C2/m", "defect": "C on a site of O next to Fe on a site of Ga", "symbol": "C_O–Fe_Ga", "method": "The defects' values and the gaps are calculated by DFT, and not measured. The main ones are the hybrid HSE06's, with PBE0's and r²SCAN's beside them where those were obtained. The program is the DFT code (and for some runs version 0.2.0), a plane-wave PAW code, at 420 eV, with one mean-value k-point in each supercell. In every functional the cell is held at r²SCAN's lattice, and the host's sites and the distances between them are r²SCAN's. At each charge r²SCAN relaxed many starts in the small cell (sites, bonds made or broken, spins and random moves), and the best of those in the main cell. HSE06 then relaxed the best few at the charges that might be stable, with further starts where a carrier might settle on one atom. PBE0, whose gap is wider, relaxed HSE06's lowest states again. Charged cells have Kumagai and Oba's correction (Phys. Rev. B 89, 195205), by our own code, with the static permittivity. Band edges are the perfect crystal's in the same functional, a hybrid's from a coarse mesh plus r²SCAN's change to a fine one, and they aren't shifted to the measured gap. As a check of the size, r²SCAN's lowest structures were relaxed again in the large cell. There is no spin–orbit coupling, dispersion term or vibrational energy. Each run's spin is collinear and fixed. Open shells with no net spin were tried only on dangling bonds in a covalent crystal, or where some moments had turned over by themselves. Holes on separate anions were mostly tried only with parallel spins, so their net spin is undecided.", "known_error": "Against 60 measured levels of pairs, most of them in Si and none a deep one in an oxide, this method's HSE06 missed by 0.09 eV on average and by at most 0.42, so close levels or spins may be in the wrong order, and 14 of the 60 came out metastable or at or beyond a band's edge. Against 18 measured binding energies HSE06 missed by 0.21 eV on average and by at most 0.74, nearly always binding too strongly. Other functionals' values weren't checked against measurements. Levels in wide-gap oxides and nitrides are probably less sure, since they move with the share of exact exchange. The large cell moved about 95% of r²SCAN's levels and bindings by 0.09 eV or less, though it tends to move a layered host's further. Searching 61 defects again, with three times the random moves, found a lower state in HSE06 for 5 of them, by 0.2 to 0.5 eV, and at 7 of 183 stable charges.", "definitions": "The two parts are nearest neighbours of their kinds of site, and an interstitial lies beside its partner or on an atom beside it. A binding energy is the separate parts' energy less the pair's, so it's positive where they attract. At a fixed charge the parts share it in the cheapest way that their counted states allow, which may leave a hole (h⁺) or an electron (e⁻) to the crystal. At a given Fermi level each has its own stable charge, and electrons come and go at that level. A neutral defect is the lowest of its neutral state and its charged ones with their carriers given to the crystal, at the band's edge or self-trapped. Each charge has the lowest sites, shape and spin that were found for it, so a level may join states on unlike sites. Levels are thermodynamic. Stable charges, structures and unlabelled values are HSE06's. A level at or just beyond an edge is of a localised state, and may lie inside the real gap, above all where HSE06's is too narrow. Another functional's values are for the same charges, from its own valence band, and may lie outside its own gap. They're left out where no such state was obtained in it, or its lowest isn't counted. A state isn't counted if a carrier has over 30% of its weight spread on the far half of the atoms, so shallow, hydrogen-like levels are missing, and such a donor or acceptor shows as charged across the gap. Nor is one in which the host breaks down at an extreme charge, by joining its anions with more holes than the parts bring or by further atoms leaving their sites, though most that have a milder charge's shape do count, as do most pairs with v_O at +2. Such states weren't searched in full. A state's energy is its cell's less the perfect cell's, with its electrons exchanged at the valence band's top and no reservoir for its atoms. Its nearest atoms are in Å from its middle. An atom's moment is the spin in its share of the cell, which can be a neighbour's dangling bond's. A small v is a vacancy.", "notes_with_values_in_HSE06_unless_they_name_another_method": ["Some of these results are doubtful; see the notes after them."], "band_gap_eV": {"HSE06": 4.18, "PBE0": 4.9, "r2SCAN": 3.03}, "binding_energies": {"at_fixed_charge": [{"reaction": "C_O(+5) + Fe_Ga(+1) → C_O–Fe_Ga(+6)", "doubt": "Undecided, since in HSE06 it would move by -2.1 eV with the rearranged states that aren't counted.", "binding_eV": {"HSE06": 2.22, "PBE0": 2.22, "r2SCAN": 1.35}}, {"reaction": "C_O(+4) + Fe_Ga(+1) → C_O–Fe_Ga(+5)", "binding_eV": {"HSE06": 1.26, "PBE0": 1.28, "r2SCAN": 0.11}}, {"reaction": "C_O(+3) + Fe_Ga(0) → C_O–Fe_Ga(+3)", "binding_eV": {"HSE06": 0.62, "PBE0": 0.63, "r2SCAN": 0.42, "r2SCAN_in_the_large_cell": 0.43}}, {"reaction": "C_O(+1) + Fe_Ga(0) → C_O–Fe_Ga(+1)", "binding_eV": {"HSE06": 0.62, "PBE0": 0.62, "r2SCAN": 0.87, "r2SCAN_in_the_large_cell": 0.87}}, {"reaction": "C_O(0) + Fe_Ga(0) → C_O–Fe_Ga(0)", "binding_eV": {"HSE06": -0.17, "PBE0": -0.17, "r2SCAN": 0.43, "r2SCAN_in_the_large_cell": 0.41}}, {"reaction": "C_O(-1) + Fe_Ga(0) → C_O–Fe_Ga(-1)", "binding_eV": {"HSE06": 0.1, "PBE0": 0.1, "r2SCAN": 0.32, "r2SCAN_in_the_large_cell": 0.33}}, {"reaction": "C_O(-1) + Fe_Ga(-1) → C_O–Fe_Ga(-2)", "binding_eV": {"HSE06": -0.25, "PBE0": -0.27, "r2SCAN": 0.04, "r2SCAN_in_the_large_cell": 0.04}}], "by_fermi_level_in_HSE06": [{"fermi_level": "the host's own trapped hole's", "reaction": "C_O(+5) + Fe_Ga(+1) → C_O–Fe_Ga(+6)", "doubt": "Undecided, since in HSE06 it would move by -2.5 eV with the rearranged states that aren't counted.", "binding_eV": {"HSE06": 2.22}}, {"fermi_level": "mid-gap", "reaction": "C_O(+4) + Fe_Ga(0) + e⁻ → C_O–Fe_Ga(+3)", "binding_eV": {"HSE06": 0.26}}, {"fermi_level": "the conduction band's bottom", "reaction": "C_O(-2) + Fe_Ga(-1) → C_O–Fe_Ga(-2) + e⁻", "binding_eV": {"HSE06": -0.47}}], "between_neutral_defects_in_HSE06": {"binding_eV": {"HSE06": -0.17}, "with_their_carriers_in_the_crystal": []}}, "stable_charges_in_HSE06": [6, 5, 3, 1, 0, -1, -2], "charge_transition_levels": [{"transition": "(+6/+5)", "above_valence_band_eV": {"HSE06": 1.48, "PBE0": 1.85, "r2SCAN": 0.92}, "below_conduction_band_in_HSE06_eV": 2.7}, {"transition": "(+5/+3)", "above_valence_band_eV": {"HSE06": 1.87, "PBE0": 2.25, "r2SCAN": 0.84}, "below_conduction_band_in_HSE06_eV": 2.31}, {"transition": "(+3/+1)", "above_valence_band_eV": {"HSE06": 2.42, "PBE0": 2.81, "r2SCAN": 1.21, "r2SCAN_in_the_large_cell": 1.21}, "below_conduction_band_in_HSE06_eV": 1.76}, {"transition": "(+1/0)", "above_valence_band_eV": {"HSE06": 2.69, "PBE0": 3.07, "r2SCAN": 1.55, "r2SCAN_in_the_large_cell": 1.56}, "below_conduction_band_in_HSE06_eV": 1.5}, {"transition": "(0/-1)", "above_valence_band_eV": {"HSE06": 3.42, "PBE0": 3.8, "r2SCAN": 2.71, "r2SCAN_in_the_large_cell": 2.71}, "below_conduction_band_in_HSE06_eV": 0.77}, {"transition": "(-1/-2)", "above_valence_band_eV": {"HSE06": 4.15, "PBE0": 4.55, "r2SCAN": 3.47, "r2SCAN_in_the_large_cell": 3.47}, "below_conduction_band_in_HSE06_eV": 0.03}], "levels_of_metastable_charges_between": [{"transition": "(+5/+4)", "above_valence_band_eV": {"HSE06": 2.66, "r2SCAN": 1.26}, "below_conduction_band_in_HSE06_eV": 1.53}, {"transition": "(+4/+3)", "above_valence_band_eV": {"HSE06": 1.08, "r2SCAN": 0.41}, "below_conduction_band_in_HSE06_eV": 3.1}, {"transition": "(+3/+2)", "above_valence_band_eV": {"HSE06": 2.51, "r2SCAN": 1.29}, "below_conduction_band_in_HSE06_eV": 1.67}, {"transition": "(+2/+1)", "above_valence_band_eV": {"HSE06": 2.33, "r2SCAN": 1.13}, "below_conduction_band_in_HSE06_eV": 1.86}], "parts_alone": {"C_O": {"stable_charges_in_HSE06": [5, 4, 0, -1, -2], "charge_transition_levels": [{"transition": "(+5/+4)", "above_valence_band_eV": {"HSE06": 0.52, "PBE0": 0.91, "r2SCAN": -0.32, "r2SCAN_in_the_large_cell": -0.35}, "below_conduction_band_in_HSE06_eV": 3.66}, {"transition": "(+4/0)", "above_valence_band_eV": {"HSE06": 2.3, "PBE0": 2.68, "r2SCAN": 1.34, "r2SCAN_in_the_large_cell": 1.34}, "below_conduction_band_in_HSE06_eV": 1.89}, {"transition": "(0/-1)", "above_valence_band_eV": {"HSE06": 3.69, "PBE0": 4.07, "r2SCAN": 2.6, "r2SCAN_in_the_large_cell": 2.63}, "below_conduction_band_in_HSE06_eV": 0.49}, {"transition": "(-1/-2)", "above_valence_band_eV": {"HSE06": 3.96, "PBE0": 4.36, "r2SCAN": 3.24, "r2SCAN_in_the_large_cell": 3.24}, "below_conduction_band_in_HSE06_eV": 0.22}], "levels_of_metastable_charges_between": [{"transition": "(+4/+3)", "above_valence_band_eV": {"HSE06": 2.46, "PBE0": 2.84, "r2SCAN": 1.39, "r2SCAN_in_the_large_cell": 1.42}, "below_conduction_band_in_HSE06_eV": 1.73}, {"transition": "(+3/+2)", "above_valence_band_eV": {"HSE06": 2.19, "PBE0": 2.58, "r2SCAN": 1.23, "r2SCAN_in_the_large_cell": 1.21}, "below_conduction_band_in_HSE06_eV": 1.99}, {"transition": "(+2/+1)", "above_valence_band_eV": {"HSE06": 2.64, "PBE0": 3.03, "r2SCAN": 1.64, "r2SCAN_in_the_large_cell": 1.64}, "below_conduction_band_in_HSE06_eV": 1.54}, {"transition": "(+1/0)", "above_valence_band_eV": {"HSE06": 1.9, "PBE0": 2.29, "r2SCAN": 1.11, "r2SCAN_in_the_large_cell": 1.1}, "below_conduction_band_in_HSE06_eV": 2.28}]}, "Fe_Ga": {"stable_charges_in_HSE06": [1, 0, -1], "charge_transition_levels": [{"transition": "(+1/0)", "above_valence_band_eV": {"HSE06": 0.64, "PBE0": 1.02, "r2SCAN": 0.58, "r2SCAN_in_the_large_cell": 0.58}, "below_conduction_band_in_HSE06_eV": 3.54}, {"transition": "(0/-1)", "above_valence_band_eV": {"HSE06": 3.79, "PBE0": 4.17, "r2SCAN": 3.19, "r2SCAN_in_the_large_cell": 3.18}, "below_conduction_band_in_HSE06_eV": 0.39}]}}, "states": [{"method": "HSE06", "charge": 6, "stable_for_fermi_levels_eV": [0.0, 1.48], "net_spin_μB": 5, "structure": "One O lies between the sites, with 1 C at 1.27 Å, 1 Ga at 1.95 Å and 2 O at 2.18 to 2.21 Å. One C lies between the sites, with 3 O at 1.27 to 1.29 Å. One Fe lies between the sites, with 5 O at 1.82 to 2.36 Å. A 4-fold site of Ga is empty, 1.99 Å from the O, 1.98 Å from the C and 1.20 Å from the Fe. A 3-fold site of O is empty, 1.75 Å from the O, 2.23 Å from the C and 4.17 Å from the Fe. A 4-fold site of O is empty, 1.21 Å from the O, 2.13 Å from the C and 3.05 Å from the Fe. Of the host's other atoms, these have drawn together: Ga–Ga from 3.61 to 2.80 Å. Of the host's other atoms, these have drawn apart: Ga–O from 1.94 to 2.59 Å, Ga–O from 1.94 to 2.59 Å and O–Ga from 1.94 to 2.72 Å. Its largest moments, in μB, are 4.20 on Fe, 0.23 on O, 0.21 on O and 0.12 on O.", "energy_eV": {"HSE06": -387.117}, "of_which_Kumagai_Oba_correction_eV": 4.919, "nearest_atoms": ["O -0.79 -0.06 0.35", "C -0.64 0.66 -0.68", "Fe 2.17 0.22 -0.60", "O -1.48 1.59 -0.89", "O 0.36 0.44 -1.47", "O 2.17 -1.30 0.40", "O 2.18 1.75 0.41", "Ga -2.51 0.21 1.22", "O 4.20 0.23 -0.52", "Ga -0.32 1.90 2.83", "Ga -2.12 -3.03 0.87", "Ga -0.33 -1.46 2.90", "O 2.84 -1.16 -2.38", "O 2.86 1.64 -2.40", "O -0.62 0.25 3.77", "Ga 4.10 0.24 -2.38", "O -2.25 -1.36 2.15", "O -2.24 1.79 2.11", "Ga -2.52 -1.34 -3.14"]}, {"method": "HSE06", "charge": 5, "stable_for_fermi_levels_eV": [1.48, 1.87], "net_spin_μB": 4, "structure": "One O lies between the sites, with 1 C at 1.27 Å, 1 Ga at 1.93 Å and 2 O at 2.19 to 2.21 Å. One C lies between the sites, with 3 O at 1.27 to 1.28 Å. One Fe lies between the sites, with 4 O at 1.87 to 2.25 Å. A 4-fold site of Ga is empty, 2.06 Å from the O, 2.05 Å from the C and 1.14 Å from the Fe. A 3-fold site of O is empty, 1.73 Å from the O, 2.23 Å from the C and 4.09 Å from the Fe. A 4-fold site of O is empty, 1.24 Å from the O, 2.14 Å from the C and 2.99 Å from the Fe. Of the host's other atoms, these have drawn together: Ga–Ga from 3.61 to 2.82 Å. Of the host's other atoms, these have drawn apart: Ga–O from 1.94 to 2.62 Å and O–Ga from 1.94 to 2.74 Å. Its largest moments, in μB, are 3.63 on Fe and 0.10 on O.", "energy_eV": {"HSE06": -385.635}, "of_which_Kumagai_Oba_correction_eV": 3.381, "nearest_atoms": ["O -0.82 -0.05 0.36", "C -0.67 0.69 -0.67", "Fe 2.12 0.20 -0.60", "O 0.26 0.44 -1.50", "O -1.49 1.66 -0.83", "O 2.25 -1.38 0.39", "O 2.26 1.82 0.39", "Ga -2.51 0.20 1.25", "Ga -0.29 1.89 2.82", "Ga -2.09 -3.04 0.87", "O 4.37 0.22 -0.49", "Ga -0.30 -1.47 2.88", "O -0.59 0.24 3.76", "O 2.91 -1.21 -2.44", "O 2.92 1.66 -2.45", "Ga 4.11 0.23 -2.31", "O -2.23 -1.37 2.16", "O -2.21 1.79 2.11", "Ga -2.24 1.76 -2.61", "Ga -2.46 -1.32 -3.12"], "next_state_found": {"method": "HSE06", "higher_by_eV": {"HSE06": 0.16}, "net_spin_μB": 4, "structure": "One O lies between the sites, with 1 C at 1.28 Å, 1 Ga at 1.96 Å and 2 O at 2.19 to 2.20 Å. One C lies between the sites, with 3 O at 1.27 to 1.28 Å. One Fe lies 0.71 Å from a 4-fold site of Ga, with 3 O at 1.82 to 2.12 Å. A 3-fold site of O is empty, 1.85 Å from the O, 2.28 Å from the C and 3.90 Å from the Fe. A 4-fold site of O is empty, 1.14 Å from the O, 2.14 Å from the C and 2.47 Å from the Fe. The two empty sites are 2.84 Å apart. Of the host's other atoms, these have drawn together: Ga–Ga from 3.61 to 2.81 Å. Of the host's other atoms, these have drawn apart: Ga–O from 1.94 to 2.66 Å and O–Ga from 1.94 to 2.74 Å. Its largest moments, in μB, are 3.63 on Fe, 0.10 on O and 0.10 on O."}}, {"method": "HSE06", "charge": 4, "stable_for_fermi_levels_eV": null, "net_spin_μB": 5, "structure": "One C lies between the sites, with 2 O at 1.28 to 1.29 Å and 1 Ga at 2.08 Å. One Fe lies between the sites, with 4 O at 1.80 to 1.98 Å. A 6-fold site of Ga is empty, 1.58 Å from the C and 1.23 Å from the Fe. A 4-fold site of O is empty, 1.85 Å from the C and 2.73 Å from the Fe. The two empty sites are 2.01 Å apart. Those two atoms are 2.81 Å apart. Of the host's other atoms, these have drawn together: Ga–Ga from 3.62 to 2.78 Å and Ga–O from 3.30 to 2.01 Å. Of the host's other atoms, these have drawn apart: O–Ga from 1.94 to 2.67 Å, Ga–O from 1.94 to 2.70 Å and Ga–O from 1.87 to 2.98 Å. Its largest moments, in μB, are 4.19 on Fe, 0.23 on O, 0.20 on O, 0.14 on O and 0.13 on O.", "energy_eV": {"HSE06": -382.979}, "of_which_Kumagai_Oba_correction_eV": 2.238}, {"method": "HSE06", "charge": 3, "stable_for_fermi_levels_eV": [1.87, 2.42], "net_spin_μB": 4, "structure": "One C lies between the sites, with 3 O at 1.29 Å and 1 Fe at 2.49 Å. One Fe lies between the sites, with 3 O at 1.97 to 2.15 Å and 1 C at 2.49 Å. A 3-fold site of O is empty, 2.95 Å from the C and 1.30 Å from the Fe. A 6-fold site of Ga is empty, 1.34 Å from the C and 1.16 Å from the Fe. The two empty sites are 1.94 Å apart. Those two atoms are 2.49 Å apart. Of the host's other atoms, these have drawn apart: O–Ga from 1.94 to 2.60 Å and Ga–O from 1.94 to 2.62 Å. Its largest moments, in μB, are 3.65 on Fe.", "energy_eV": {"HSE06": -381.897}, "of_which_Kumagai_Oba_correction_eV": 1.358, "nearest_atoms": ["C 1.47 -0.01 -0.75", "Fe -0.52 0.01 0.76", "O 1.01 1.11 -1.16", "O 2.33 -0.01 0.21", "O 1.01 -1.14 -1.17", "Ga -2.43 1.33 -0.48", "Ga -2.43 -1.33 -0.49", "O 0.27 1.59 1.61", "O 0.28 -1.59 1.61", "O -1.86 0.00 2.43", "O 3.34 -0.01 -2.33", "Ga 4.12 -0.01 -0.70"], "next_state_found": {"method": "HSE06", "higher_by_eV": {"HSE06": 0.28}, "net_spin_μB": 4, "structure": "One O lies between the sites, with 1 C at 1.32 Å, 1 Ga at 2.04 Å, 1 Fe at 2.12 Å and 2 O at 2.18 to 2.61 Å. One C lies between the sites, with 2 O at 1.30 to 1.32 Å, 1 Fe at 2.13 Å and 1 Ga at 2.15 Å. One Fe lies 0.57 Å from a 6-fold site of Ga, with 5 O at 1.88 to 2.44 Å and 1 C at 2.13 Å. A 3-fold site of O is empty, 1.87 Å from the O, 1.44 Å from the C and 2.28 Å from the Fe. A 4-fold site of O is empty, 1.13 Å from the O, 2.33 Å from the C and 2.27 Å from the Fe. The two empty sites are 2.84 Å apart. Of the host's other atoms, these have drawn apart: O–Ga from 1.94 to 2.77 Å. Its largest moments, in μB, are 3.74 on Fe, 0.10 on O and 0.10 on O."}}, {"method": "HSE06", "charge": 2, "stable_for_fermi_levels_eV": null, "net_spin_μB": 3, "structure": "One C lies between the sites, with 3 O at 1.33 to 1.35 Å and 1 Fe at 1.95 Å. One Fe lies 0.97 Å from a 6-fold site of Ga, with 1 C at 1.95 Å, 5 O at 2.05 to 2.45 Å and 2 Ga at 2.54 to 2.55 Å. A 3-fold site of O is empty, 2.70 Å from the C and 1.22 Å from the Fe. Those two atoms are 1.95 Å apart. Of the host's other atoms, these have drawn apart: Ga–O from 1.94 to 2.53 Å. Its largest moments, in μB, are 3.26 on Fe and -0.22 on C.", "energy_eV": {"HSE06": -379.385}, "of_which_Kumagai_Oba_correction_eV": 0.617}, {"method": "HSE06", "charge": 1, "stable_for_fermi_levels_eV": [2.42, 2.69], "net_spin_μB": 4, "structure": "One C lies 0.73 Å from a 3-fold site of O, with 1 O at 1.44 Å, 2 Ga at 1.99 Å and 1 Fe at 2.09 Å. One Fe lies on a 6-fold site of Ga, with 5 O at 1.93 to 2.10 Å and 1 C at 2.09 Å. Those two atoms are 2.09 Å apart. Its largest moments, in μB, are 4.00 on Fe, -0.40 on C, 0.13 on O and 0.13 on O. With opposed moments it may be a broken-symmetry stand-in, in which case the true spin state and the gaps to other spins may differ.", "energy_eV": {"HSE06": -377.057}, "of_which_Kumagai_Oba_correction_eV": 0.177, "nearest_atoms": ["C -1.03 0.00 0.19", "Fe 1.03 0.00 -0.19", "O -1.25 0.00 1.61", "O 1.24 1.52 -1.36", "O 1.24 -1.52 -1.36", "Ga -1.86 1.56 -0.73", "Ga -1.86 -1.56 -0.74", "O 2.92 0.00 0.49", "O 0.90 -1.57 1.20", "O 0.89 1.56 1.21"], "next_state_found": {"method": "HSE06", "higher_by_eV": {"HSE06": 0.31}, "net_spin_μB": 4, "structure": "One C lies 0.72 Å from a 3-fold site of O, with 1 O at 1.42 Å, 1 Fe at 2.01 Å and 2 Ga at 2.03 to 2.08 Å. One Fe lies on a 4-fold site of Ga, with 3 O at 1.85 to 1.87 Å and 1 C at 2.01 Å. Those two atoms are 2.01 Å apart. Its largest moments, in μB, are 3.91 on Fe, -0.36 on C, 0.17 on O, 0.17 on O and 0.13 on O. With opposed moments it may be a broken-symmetry stand-in, in which case the true spin state and the gaps to other spins may differ."}}, {"method": "HSE06", "charge": 0, "stable_for_fermi_levels_eV": [2.69, 3.42], "net_spin_μB": 5, "structure": "One C lies 0.65 Å from a 3-fold site of O, with 1 O at 1.56 Å, 2 Ga at 1.94 Å and 1 Fe at 2.03 Å. One Fe lies on a 6-fold site of Ga, with 5 O at 1.97 to 2.20 Å and 1 C at 2.03 Å. Those two atoms are 2.03 Å apart. Its largest moments, in μB, are 4.20 on Fe, 0.20 on C, 0.13 on O and 0.13 on O.", "energy_eV": {"HSE06": -374.368}, "of_which_Kumagai_Oba_correction_eV": 0, "nearest_atoms": ["C -1.00 0.00 0.17", "Fe 1.00 0.00 -0.17", "O -1.35 0.00 1.69", "Ga -1.89 1.51 -0.67", "Ga -1.89 -1.51 -0.68", "O 1.33 -1.56 -1.32", "O 1.33 1.56 -1.32", "O 2.91 0.00 0.58", "O 0.90 -1.63 1.30", "O 0.90 1.63 1.30"], "next_state_found": {"method": "HSE06", "higher_by_eV": {"HSE06": 0.18}, "net_spin_μB": 3, "structure": "One C lies on a 3-fold site of O, with 1 Fe at 1.76 Å and 2 Ga at 1.95 Å. One Fe lies on a 6-fold site of Ga, with 1 C at 1.76 Å and 5 O at 1.98 to 2.10 Å. Those two atoms are 1.76 Å apart. Its largest moments, in μB, are 3.44 on Fe and -0.67 on C. With opposed moments it may be a broken-symmetry stand-in, in which case the true spin state and the gaps to other spins may differ."}}, {"method": "HSE06", "charge": -1, "stable_for_fermi_levels_eV": [3.42, 4.15], "net_spin_μB": 4, "structure": "One C lies on a 3-fold site of O, with 1 Fe at 1.85 Å and 2 Ga at 1.89 Å. One Fe lies on a 6-fold site of Ga, with 1 C at 1.85 Å and 5 O at 2.02 to 2.22 Å. Those two atoms are 1.85 Å apart. Its largest moments, in μB, are 4.06 on Fe, -0.46 on C, 0.10 on O and 0.10 on O. With opposed moments it may be a broken-symmetry stand-in, in which case the true spin state and the gaps to other spins may differ.", "energy_eV": {"HSE06": -370.95}, "of_which_Kumagai_Oba_correction_eV": 0.118, "nearest_atoms": ["C -0.92 0.00 -0.12", "Fe 0.92 0.00 0.12", "Ga -1.97 -1.54 -0.44", "Ga -1.97 1.54 -0.44", "O 1.40 -1.61 -1.02", "O 1.40 1.61 -1.02", "O 2.87 0.00 0.91", "O 0.82 1.62 1.62", "O 0.82 -1.62 1.63"], "next_state_found": {"method": "HSE06", "higher_by_eV": {"HSE06": 0.04}, "net_spin_μB": 4, "structure": "One C lies on a 4-fold site of O, with 1 Fe at 1.91 Å and 3 Ga at 1.91 to 2.02 Å. One Fe lies on a 6-fold site of Ga, with 1 C at 1.91 Å and 5 O at 1.97 to 2.14 Å. Those two atoms are 1.91 Å apart. Its largest moments, in μB, are 3.89 on Fe and -0.32 on C. With opposed moments it may be a broken-symmetry stand-in, in which case the true spin state and the gaps to other spins may differ."}}, {"method": "HSE06", "charge": -2, "stable_for_fermi_levels_eV": [4.15, 4.18], "net_spin_μB": 5, "structure": "One C lies on a 4-fold site of O, with 3 Ga at 1.87 to 1.96 Å and 1 Fe at 1.97 Å. One Fe lies on a 6-fold site of Ga, with 1 C at 1.97 Å and 5 O at 2.00 to 2.25 Å. Those two atoms are 1.97 Å apart. Its largest moments, in μB, are 4.19 on Fe, 0.21 on C and 0.12 on O.", "energy_eV": {"HSE06": -366.799}, "of_which_Kumagai_Oba_correction_eV": 0.552, "nearest_atoms": ["C 0.08 0.71 -0.68", "Fe -0.08 -0.71 0.68", "Ga 1.44 0.70 -1.96", "Ga -1.67 0.69 -1.48", "Ga -0.06 2.14 0.66", "O -0.53 0.73 2.00", "O 1.91 -0.84 1.10", "O -2.03 -1.00 0.04", "O -0.40 -2.41 1.89", "O 0.11 -2.46 -0.73"], "next_state_found": {"method": "HSE06", "higher_by_eV": {"HSE06": 0.01}, "net_spin_μB": 3, "structure": "One C lies on a 4-fold site of O, with 3 Ga at 1.88 to 1.98 Å and 1 Fe at 1.92 Å. One Fe lies on a 6-fold site of Ga, with 1 C at 1.92 Å and 5 O at 2.03 to 2.21 Å. Those two atoms are 1.92 Å apart. Its largest moments, in μB, are 3.18 on Fe and -0.34 on C. With opposed moments it may be a broken-symmetry stand-in, in which case the true spin state and the gaps to other spins may differ."}}], "search": {"charges_tried": [-4, -3, -2, -1, 0, 1, 2, 3, 4, 5, 6, 7, 8], "r2SCAN_relaxations_in_the_small_cell": 992, "r2SCAN_relaxations_in_the_main_cell": 134, "HSE06_relaxations": 50}, "host_crystal": {"lattice": "relaxed in r²SCAN", "primitive_cell_Å": ["0.0000 3.0389 0.0000", "-1.3883 0.0000 5.6397", "6.1273 -1.5195 0.0024"], "atoms_Å": ["Ga 0.7000 0.0000 1.6630", "Ga 4.0390 1.5195 3.9792", "Ga 3.9246 0.0000 1.0480", "Ga 0.8144 1.5195 4.5941", "O 1.1667 0.0000 3.4363", "O 3.5723 1.5195 2.2059", "O 2.0360 0.0000 0.3591", "O 2.7030 1.5195 5.2830", "O 5.0319 0.0000 4.2674", "O -0.2929 1.5195 1.3748"], "static_permittivity_in_r2SCAN_xx_yy_zz": [10.2, 10.4, 12.2], "supercells": {"small": {"atoms": 80, "nearest_image_Å": 9.5}, "main": {"atoms": 170, "nearest_image_Å": 12.6, "matrix": [[-2, -2, -1], [-4, 1, 0], [1, -1, -2]], "k_point": [0.23, -0.188, -0.083]}, "large": {"atoms": 340, "nearest_image_Å": 16.3}}}, "notes_on_the_results": {"notes_with_values_in_HSE06_unless_they_name_another_method": ["C_O–Fe_Ga(+6) has more of the host's atoms off their sites than at -2, so its further carriers may be held by the rearranged host as much as by the defect.", "C_O–Fe_Ga(+6) has a charge correction of 4.9 eV, so its energy is less sure.", "C_O–Fe_Ga(+6) fits a point charge poorly, so its correction may be off by 0.3 eV, by a rough estimate.", "C_O–Fe_Ga(+5) has more of the host's atoms off their sites than at -2, so its further carriers may be held by the rearranged host as much as by the defect.", "C_O–Fe_Ga(+5) has a charge correction of 3.4 eV, so its energy is less sure.", "C_O–Fe_Ga(+5) fits a point charge poorly, so its correction may be off by 0.3 eV, by a rough estimate.", "C_O–Fe_Ga(-2) has another spin within 0.1 eV, so its spin is undecided.", "C_O(+5) has a charge correction of 3.4 eV, so its energy is less sure.", "C_O(+5) fits a point charge poorly, so its correction may be off by 0.2 eV, by a rough estimate.", "C_O(+6) has a state in which atoms of the host have joined or left their sites, which isn't counted, whether the host or a guest holds the further holes. It would lie under the less positive charges for a Fermi level below 1.61 eV.", "Fe_Ga(+1) has another spin within 0.1 eV, so its spin is undecided.", "In HSE06 the host traps a hole by itself, 0.24 eV from the band's edge, so a further one that a defect holds no more than 0.05 eV deeper isn't counted."]}, "run_times": ["search of many r²SCAN relaxations, four at a time, in the small cell, 16 runs (80 atoms): 1,026 to 6,743 s each on 16 vCPUs (AMD EPYC, Intel Xeon).", "r²SCAN relaxation, in the main cell, 136 runs: 52 to 1,043 s each on 8 vCPUs (AMD EPYC, Intel Xeon).", "HSE06 band edges, in the primitive cell (10 atoms): 16 s on 32 vCPUs (AMD EPYC).", "r²SCAN band edges, in the primitive cell, 2 runs (10 atoms): 4 to 44 s each on 32 vCPUs (AMD EPYC).", "HSE06 relaxation, in the main cell, 51 runs: 7 to 31 s each on one H100.", "r²SCAN relaxation, in the large cell: 58 s on 32 vCPUs (AMD EPYC).", "r²SCAN relaxation, in the large cell, 7 runs: 10 to 15 s each on one H100.", "PBE0 relaxation, in the main cell, 8 runs: 7 to 13 s each on one H100.", "PBE0 band edges, in the primitive cell (10 atoms): 13 s on 32 vCPUs (AMD EPYC)."]}